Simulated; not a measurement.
{"formula": "Ca2ScInO", "space_group": "P4/mmm", "property": "Bader charges", "method": {"name": "r²SCAN, with Bader's analysis of the density", "program": "our DFT code", "known_error": "In our tests on over 100 crystals, our DFT code's and VASP's mean charges of an element differed by 0.01 e in the median, and by about 0.3 e at most, in perchlorates, where our DFT code's match a calculation with all the electrons."}, "notes": ["A Bader charge is not an oxidation state: in a salt it's usually smaller, and in an alloy it also counts how the atoms share the space.", "Our own script averages the atoms' charges, and gives any maximum of the density on a bond between two like atoms of a non-metal or metalloid to those atoms.", "Electrons between the atoms, as in an electride, count as an atom's unless the density has a maximum there."], "caution": "The crystal's structure or ground state is in some doubt; see the notes after the results.", "structure": {"cell": {"a": 4.763, "c": 4.58}, "sites": [["Ca", "2e", 0, 0.5, 0.5], ["Sc", "1a", 0, 0, 0], ["In", "1c", 0.5, 0.5, 0], ["O", "1b", 0, 0, 0.5]], "relaxed_in": "r²SCAN", "starting_structure": "a calculated one from the Alexandria database"}, "values": {"mean_charges_e": {"Ca": 1.31, "Sc": 1.38, "In": -2.44, "O": -1.56}, "mean_basin_volumes_Å3": {"Ca": 13.8, "Sc": 14.9, "In": 46.6, "O": 14.8}}, "ground_state": {"method": "r²SCAN", "program": "our DFT code", "energy_above_hull_meV_per_atom": 43, "magnetic_order": "none"}, "notes_on_the_results": {"notes": ["The remaining notes are on the crystal's structure and ground state.", "The ground state's bands, in r²SCAN, touch or overlap only slightly, and that functional can close a real gap."]}, "run_times": {"this_property": ["Our DFT code, r²SCAN single point with Bader charges (5 atoms, 864 k-points): 13 s on 4 vCPUs (AMD EPYC)."]}}